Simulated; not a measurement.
{"formula": "Cs2Ge4O9", "space_group": "P6_3/m", "property": "refractive index and optical absorption", "method": {"name": "r²SCAN by independent particles, moved to HSE06's gap, without excitons, local fields, phonons or spin–orbit coupling", "program": "dft", "known_error": "In our tests on 54 crystals with direct gaps over 1.2 eV, it missed the refractive index measured below the gap by 3% on average, while Abbe numbers were about a quarter too high, and absorption near the edge was often only half the measured."}, "notes": ["The remaining notes are on the crystal's structure and ground state.", "The gap in r²SCAN is typically 20 to 30% too narrow, by our tests."], "structure": {"cell": {"a": 7.143, "c": 10.168}, "sites": [["Cs", "4f", "1/3", "2/3", 0.0572], ["Ge", "2b", 0, 0, 0], ["Ge", "6h", 0.3632, 0.142, 0.25], ["O", "6h", 0.4983, 0.4281, 0.25], ["O", "12i", 0.0285, 0.7959, 0.604]], "relaxed_in": "r²SCAN", "starting_structure": "a guess, made by putting other elements into another crystal's structure, and relaxing or resizing it with learned potentials"}, "values": {"refractive_index_at_long_wavelengths": 1.76, "electronic_permittivity": 3.09, "refractive_index_at_589_nm": 1.78, "refractive_index_at_589_nm_by_polarisation": {"across c": 1.76, "along c": 1.81}, "birefringence_at_long_wavelengths": 0.043, "birefringence_at_589_nm": 0.046, "abbe_number": 49, "onset_of_direct_absorption_at_1_per_μm_eV": 5.32, "onset_above_band_gap_eV": 0.66, "onset_of_direct_absorption_at_10_per_μm_eV": 5.97, "direct_absorption_at_589_nm_per_μm": 0, "efficiency_of_an_ideal_solar_cell_0.5_μm_thick_by_direct_absorption_percent": 0.0}, "ground_state": {"method": "r²SCAN", "program": "dft", "energy_above_hull_meV_per_atom": 0, "magnetic_order": "none"}, "notes_on_the_results": {"notes": ["Every transition is moved up by 1.14 eV, which makes the least direct gap 4.82 eV, as in HSE06. The band gap in HSE06 is 4.67 eV, and without phonons nothing is absorbed between the two.", "The transition across r²SCAN's least direct gap, at Γ, is forbidden or nearly so: its Kane energy 2|p|²/m is under 0.01 eV. The first transition at that point whose mean Kane energy is 1 eV or more lies 0.45 eV higher.", "Direct absorption that is under 1 per μm, but can still matter in a thick piece, begins at the least direct gap of 4.82 eV.", "Some polarisation reaches 1 per μm at 5.28 eV, and at 5.37 eV all of them do, a spread of 0.09 eV. By axis, it is first reached at 5.37 eV across c and 5.28 eV along c.", "Up to 12 eV, the mean ε₂, smoothed by 0.1 eV, has peaks of 2.4 at 8.4 eV and 3.2 at 11.0 eV.", "The onsets share the error of HSE06's gap. In our tests on crystals other than halides to which it gave 4 to 6 eV, HSE06 missed 14 measured band gaps by 0.4 eV on average, nearly always too narrow, and 28 edges of absorption by as much, either way."]}, "run_times": {"this_property": ["HSE06 single point with band energies (30 atoms, 18 k-points, bands at 2 k-points): 29 s on 16 vCPUs (Intel Xeon).", "r²SCAN single point with independent-particle optics (30 atoms, 48 k-points, 222 bands, k·p interpolation between the k-points): 2.0 min on 4 vCPUs (Intel Xeon).", "r²SCAN single point with independent-particle optics (30 atoms, 48 k-points, 1 k-point for the optics, 54 empty bands): 22 s on 4 vCPUs (Intel Xeon).", "Together these used 17 vCPU-minutes."]}}